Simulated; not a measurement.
{"formula": "Sr2Pt4AuAs3", "space_group": "P-4m2", "property": "plasma frequency and Fermi velocity", "method": {"name": "r²SCAN", "program": "The DFT code and BoltzTraP2 26.3.1", "known_error": "In our tests on 28 metals, its plasma frequencies missed the measured ones by 13% in the median and were mostly too high, most of all in the magnets Fe and FeSn, at 1.7 and 2.6 times the measured."}, "notes": ["BoltzTraP2 interpolated the bands from 252 irreducible k-points. The sums over the Fermi surface are at 300 K, without spin–orbit coupling. The plasma frequency is Drude's, unscreened. All electrons are taken to have one mean free path λ, which isn't calculated. Correlations that make electrons heavier are left out."], "structure": {"cell": {"a": 4.525, "c": 9.948}, "sites": [["Sr", "2g", 0, 0.5, 0.2541], ["Pt", "1a", 0, 0, 0], ["Pt", "1b", 0.5, 0.5, 0], ["Pt", "2g", 0, 0.5, 0.6365], ["Au", "1c", 0.5, 0.5, 0.5], ["As", "1d", 0, 0, 0.5], ["As", "2g", 0, 0.5, 0.8791]], "relaxed_in": "r²SCAN", "starting_structure": "a calculated one from the Alexandria database"}, "values": {"plasma_frequency_eV": 4.2, "rms_fermi_velocity_1e5_m_per_s": 5.97, "resistivity_times_mean_free_path_1e-16_ohm_m2": 16.9, "lowest_plasma_frequency_eV": 3.09, "highest_plasma_frequency_eV": 4.66, "resistivity_times_mean_free_path_along_best_axis_1e-16_ohm_m2": 13.6, "resistivity_times_mean_free_path_along_worst_axis_1e-16_ohm_m2": 32.0}, "ground_state": {"method": "r²SCAN", "program": "dft", "energy_above_hull_meV_per_atom": 106, "magnetic_order": "none"}, "notes_on_the_results": {"notes": ["The plasma frequency is 4.66 eV in the ab plane and 3.09 along c, with a root mean square of 4.20. On their own k-mesh, these sums have 0.39 states per eV and atom at the Fermi level.", "The resistivity times λ is 13.6 × 10⁻¹⁶ Ω m² in the ab plane and 32.0 along c, with a harmonic mean of 16.9."]}, "run_times": {"this_property": ["r²SCAN single point with band energies (10 atoms, 216 k-points, bands at 50 k-points): 20 s on 4 vCPUs (Intel Xeon).", "r²SCAN single point with band energies, 4 runs (10 atoms, 216 k-points): from 14 s (bands at 115 k-points) to 55 s (bands at 320 k-points) on 16 vCPUs (Intel Xeon), summing to 2.5 min.", "BoltzTraP2, band interpolation and Boltzmann transport, 3 runs (10 atoms, 6 bands): from 5 s (50 irreducible k-points) to 5 s (252 irreducible k-points) on 4 vCPUs (AMD EPYC), summing to 15 s.", "Together these used 42 vCPU-minutes."]}}